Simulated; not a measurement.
{"formula": "YPt5Al2", "space_group": "I4/mmm", "property": "surface energy and work function", "of": {"face": "(1 0 1)", "termination": "half a plane of Pt, with Pt at 0.57 Å and Al at 0.98 Å beneath it as cut"}, "method": {"name": "r²SCAN on a slab", "program": "dft", "known_error": "In our r²SCAN tests, work functions were 0.2 eV too low on average and up to 0.7 (37 faces of 16 crystals), and five elements' mean surface energies within 21% of measurement; compounds' are untested."}, "notes": ["The surface stress is rough: in our test on one face of a metal, it went from 0.8 to 1.9 N/m with the mesh and the thickness.", "The cut leaves half of one plane on each side, and a face that ends in a whole plane can have very different values.", "The cut breaks 25.0 Pt–Pt (2.89 to 2.99 Å), 12.5 Pt–Al (2.57 to 2.61 Å), 12.5 Y–Pt (2.89 to 2.99 Å) and 6.3 Al–Al (2.89 Å) bonds per nm², for the two new faces together.", "The slab is bare and stoichiometric. A learned potential (PET-OMat) chose its cut and starting positions, from which r²SCAN relaxed it. A reconstruction may have been missed, and no other thickness was tried.", "The values leave out spin–orbit coupling."], "values": {"surface_energy_J_per_m2": 1.83, "work_function_eV": 4.71, "tensile_surface_stress_averaged_over_directions_N_per_m": 1.8, "outer_atoms_move_out_from_slab_middle_A": {"Pt": -0.08}}, "structure": {"cell": {"a": 4.092, "c": 15.086}, "sites": [["Y", "2a", 0, 0, 0], ["Pt", "2b", 0, 0, 0.5], ["Pt", "8g", 0, 0.5, 0.1443], ["Al", "4e", 0, 0, 0.2522]], "relaxed_in": "r²SCAN", "starting_structure": "a calculated one from the Materials Cloud three-dimensional crystals database, as copied in the data set Massive Atomic Diversity", "slab": {"atoms": 48, "thickness_A": 11.8, "surface_cell": {"a": 8.08, "b": 8.18, "gamma": 75.3}}}, "ground_state": {"method": "r²SCAN", "program": "dft", "energy_above_hull_meV_per_atom": 0, "magnetic_order": "none"}, "notes_on_the_results": {"notes": ["Another cut of this face gives 1.89 J/m², as the mean of its two sides.", "Another cut of this face gives 1.89 J/m²."]}, "run_times": {"this_property": ["The learned potential PET-OMat, first guess at the structure, which DFT may not use (8 atoms): 9 s on 4 vCPUs (Intel Xeon).", "The learned potential PET-OMat, screening and relaxations of candidate slabs, 4 runs (at most 112 atoms): from 30 s (1 face) to 4.0 min (14 faces) on 16 vCPUs (AMD EPYC), summing to 5.9 min.", "r²SCAN relaxation in a fixed cell, 7 runs (cell with vacuum): from 16 s (16 atoms, 81 k-points, 4 steps) to 1.9 min (32 atoms, 36 k-points, 4 steps) on 16 vCPUs (AMD EPYC), summing to 9.7 min.", "r²SCAN single point, 4 runs: from 38 s (16 atoms, 196 k-points, cell with vacuum) to 2.0 min (8 atoms, 1,764 k-points) on 4 vCPUs (AMD EPYC), summing to 5.3 min.", "r²SCAN single point, 8 runs: from 49 s (16 atoms, 833 k-points) to 2.3 min (64 atoms, 42 k-points, cell with vacuum) on 16 vCPUs (AMD EPYC), summing to 13 min.", "Together these used 8.1 vCPU-hours.", "These runs were for 7 cuts of its faces together."]}}